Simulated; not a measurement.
{"formula": "TiS2", "space_group": "I4/m", "property": "spin–orbit splittings at the band edges", "method": {"name": "r²SCAN with spin–orbit coupling", "program": "dft", "known_error": "In our tests on 11 semiconductors with no atom heavier than tellurium, r²SCAN's split-off energies were typically 5% under the measured ones (in Carrier and Wei, arXiv:cond-mat/0403409), while its gaps are usually too narrow, and its spin splittings have had only one test against measurement (Sakano et al., arXiv:1205.3005)."}, "notes": ["The bands, and so the gap, were made self-consistent with spin–orbit coupling, with no atom moved.", "The crystal has an inversion, which with time reversal keeps every level twofold, so no band's spins are split.", "Coordinates of k are in the reciprocal axes of the conventional cell."], "structure": {"cell": {"a": 12.573, "c": 3.424}, "sites": [["Ti", "8h", 0.166, 0.3316, 0], ["S", "8h", 0.0385, 0.666, 0], ["S", "8h", 0.3043, 0.6472, 0]], "relaxed_in": "r²SCAN", "starting_structure": "a calculated one from the Open Quantum Materials Database"}, "values": {"r²SCAN_gap_without_the_coupling_eV": 0.52, "r²SCAN_gap_with_the_coupling_eV": 0.51, "valence_top_at": "Γ", "conduction_bottom_at": "near k = (0.17, 0.67, 0)", "valence_spin_splitting_meV": 0, "valence_spin_splitting_coefficient_α_eV_Å": 0, "conduction_spin_splitting_meV": 0, "conduction_spin_splitting_coefficient_α_eV_Å": 0}, "measured": ["Measured on TiS2 (P-3m1): band gap 0.3 eV (give or take 0.1, an indirect gap, at an unstated temperature, by angle-resolved photoemission, on a nearly stoichiometric sample).", "Measured on TiS2 (C6 (CdI2 type), P-3m1): optical gap 0.7 eV (298 K, near-stoichiometric, slightly Ti-rich)."], "ground_state": {"method": "r²SCAN", "program": "dft", "energy_above_hull_meV_per_atom": 55, "magnetic_order": "none"}, "notes_on_the_results": {"notes": ["Without the coupling, neither edge is a threefold level that lies clear of the other bands, so no split-off energy is given.", "The remaining notes are on the crystal's structure and ground state.", "The crystal lies 55 meV per atom above another structure of this formula, one from the Materials Project in space group P-3m1.", "At its size, the gap in r²SCAN is typically 20 to 40% too narrow, by our tests, and can be under half the real one."]}, "run_times": {"this_property": ["r²SCAN+SOC single point with band energies (12 atoms, 81 k-points, with a search for the band edges over many further k-points): 9 s on 16 vCPUs (AMD EPYC)."]}}